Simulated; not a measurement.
{"formula": "Y2AuSn3", "space_group": "Fmmm", "property": "optical response and colour of a metal", "method": {"name": "r²SCAN", "program": "dft", "known_error": "In our tests on 21 metals, its reflectance near 633 nm missed the measured one by 4 percentage points in the median, but by 19 to 28 in copper, TiN and AuAl₂, and in an earlier test by 38 in VN."}, "notes": ["The spectrum is that of independent particles, without local fields or spin–orbit coupling. The free electrons' damping isn't calculated, but taken as 0.1 eV. The transitions between bands are smeared by 0.1 eV, and their lifetimes, which would smooth peaks and dips, are left out.", "A reflectance is a flat surface's at normal incidence, and the colour is that of its mirror reflection in daylight. They and ε are means over polarisations. The film is free-standing and has that mean ε, and the sunlight is AM1.5G. The sphere is far smaller than the wavelength, and a value for a range is a mean over photon energy.", "The lowest plasmon is taken as the first energy at which ε₁ rises through zero with an ε₂ under 2, or under 5 if that zero is sharp. The strongest peak of energy loss can lie far higher. Over 8 eV ε₁ often grazes zero, so the plasmon can be many eV wide, and another zero could have counted. Its energy hasn't been tested against measurement."], "values": {"unscreened_plasma_energy_of_free_electrons_eV": 3.4, "least_unscreened_plasma_energy_over_polarisations_eV": 2.57, "polarisation_of_plasmon_and_onset": "along a", "lowest_plasmon_eV": 13.02, "interband_onset_eV": null, "reflectance_percent": {"450 nm": 52, "550 nm": 57, "633 nm": 62, "650 nm": 61}, "permittivity_at_633_nm": {"ε1": -4.7, "ε2": 27}, "interband_ε2": {"0.5 eV": 59, "0.75 eV": 30, "1 eV": 31, "1.25 eV": 30, "1.5 eV": 29, "2 eV": 25, "3 eV": 14, "5 eV": 7.1}, "plasmonic_quality_−ε1/ε2_at_633_nm": 0.18, "colour_CIELAB": {"L*": 81, "a*": 2, "b*": 5, "C*": 6}, "sunlight_absorbed_by_an_opaque_piece_percent": 41, "daylight_through_a_10_nm_film_percent": 22, "width_of_hyperbolic_range_eV": 0.0, "absorption_of_a_small_sphere_in_water_um2_per_um3": {"400 to 700 nm": 16, "700 to 1350 nm": 4.4}, "mean_interband_ε2_from_800_to_2500_nm": 33}, "structure": {"cell": {"a": 9.656, "b": 8.095, "c": 15.768}, "sites": [["Y", "8f", 0.25, 0.25, 0.25], ["Y", "8h", 0, 0.2455, 0], ["Au", "8i", 0, 0, 0.331], ["Sn", "8i", 0, 0, 0.1646], ["Sn", "16n", 0.263, 0, 0.0874]], "relaxed_in": "r²SCAN", "starting_structure": "a guess, made by putting other elements into a known structure and scaling its cell"}, "ground_state": {"method": "r²SCAN", "program": "dft", "energy_above_hull_meV_per_atom": 253, "magnetic_order": "none"}, "notes_on_the_results": {"notes": ["The free electrons' plasma energy is 3.40 eV (4.5 along a, 2.6 along b and 2.8 along c). The plasmon is given for light polarised along a, where the crystal conducts best. With the transitions between bands, the lowest plasmon lies at 13.02 eV, where that polarisation's ε₁ rises through zero and ε₂, with the free electrons' part, is 0.50.", "For light polarised along a, the ε₂ of the transitions between bands is already over 1 at 0.3 eV, the lowest energy that is looked at, so no onset is given. A clear window, in which it stays under 1 just above the plasmon, is looked for only where the plasmon lies under 5 eV.", "At 633 nm, depending on the polarisation, it reflects 65% along a, 57% along b and 62% along c, a contrast of 8 points.", "The absorption of a small sphere of it in water has no strong, clear peak between 0.5 and 5 eV, but rises to 59 μm² per μm³ by 5 eV. The sphere's plasmon needs ε₁ near −3.5 and a small ε₂.", "From 4.14 eV to 5.51 eV, ε₁ is negative for one polarisation and positive for another, and that is the widest of several such stretches. But to count as hyperbolic it has to be larger in size than ε₂ in both, and no such range is 0.05 eV wide. Within that stretch it comes nearest at 4.60 eV, where ε is −7.1 + 8.1i along a, 2.3 + 5.9i along b and −4.4 + 9.9i along c.", "The remaining notes are on the crystal's structure and ground state.", "Started from a learned potential's guess instead, DFT relaxes the crystal into another form, with space group Fmmm and 24.77 Å³ per atom, which is 6 meV per atom lower, and which the energy above the hull doesn't count."]}, "run_times": {"this_property": ["r²SCAN single point with independent-particle optics (12 atoms, 192 k-points, 48-point k-mesh for the optics, 190 bands, k·p interpolation between the k-points): 2.0 min on 4 vCPUs (AMD EPYC)."]}}